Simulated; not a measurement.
{"formula": "AgCuF4", "space_group": "P2_1/c", "property": "relaxed structure and formation energy", "method": {"name": "r²SCAN+U (U = 3 eV on Cu)", "program": "dft", "known_error": "On oxides, oxysalts and halides of mono- and divalent Cu in our tests, each left out of the fit of its elements' energies, it missed measured formation enthalpies by 0.02 eV per atom on average. Its competing phases and elements may have used one too. Put on one zero, their energies agreed within 0.13 meV per atom in nine of ten, but about one magnetic run in fifty ended in another state."}, "notes": ["The hull is built from a list of measured and predicted phases of these elements, in the same method. Most of those were relaxed by a learned potential and then loosely by DFT, which in a few left the potential's cell as it was.", "The energies of the metals with a U, and of O₂, F₂ and Cl₂, each have a shift that is fitted to measured formation enthalpies.", "A label such as F1 counts that element's sites, in the structure's order.", "The formation energy is relative to fcc Ag, Cu's fitted energy and F₂'s fitted energy.", "Its gap is called direct or indirect in the zone of the magnetic cell, which is twice as large as the crystal's primitive cell and folds its bands.", "r²SCAN+U can choose the wrong magnetic order, or give one to a crystal that really has none.", "Where Cu is beyond divalent, the gap and the moments can be false: r²SCAN with a U gave both to LaCuO₃, whose films are paramagnetic metals (Wang et al., arXiv:2504.07369, 2025)."], "caution": "Some of these results are doubtful; see the notes after them.", "values": {"formation_energy_eV_per_atom": -1.592, "energy_above_hull_meV_per_atom": 18, "band_gap_eV": 1.12, "gap_is_direct": false, "least_direct_gap_eV": 1.19, "density_g_per_cm3": 5.19, "volume_Å3_per_atom": 13.2, "magnetic_order": "antiferromagnetic", "kind_of_order_is_decided_in_this_method": true, "net_moment_μB_per_formula_unit": 0.0, "dimensions_of_bonding": 3, "is_polar": false, "nearest_neighbours_Å": {"Cu–F": 1.89, "Ag–F": 2.07}, "neighbours": {"Ag": "6 F (2 at 2.07, 2 at 2.15 and 2 at 2.54 Å)", "Cu": "6 F (2 at 1.89, 2 at 1.92 and 2 at 2.32 Å) [CuF₆ octahedron, uneven bonds, angles 86 to 94°]", "F1": "1 Cu at 1.89 Å and 2 Ag at 2.07 and 2.54 Å", "F2": "2 Cu at 1.92 and 2.32 Å and 1 Ag at 2.15 Å"}, "shortest_distances_of_other_pairs_Å": {"Ag–Cu": 3.33, "Ag–Ag": 3.88, "Cu–Cu": 3.88}, "lowest_mixture_of_other_formulas": [{"formula": "AgF2", "space_group": "Pbca", "share_of_atoms": 0.5, "formation_energy_eV_per_atom": -1.342, "structure_is_from": "the Materials Project"}, {"formula": "CuF2", "space_group": "P2_1/c", "share_of_atoms": 0.5, "formation_energy_eV_per_atom": -1.878, "structure_is_from": "the Materials Project"}], "energy_above_that_mixture_meV_per_atom": 18}, "structure": {"cell": {"a": 5.592, "b": 5.118, "c": 5.846, "beta": 108.72}, "sites": [["Ag", "2a", 0, 0, 0], ["Cu", "2d", 0.5, 0, 0.5], ["F", "4e", 0.1867, 0.1768, 0.4272], ["F", "4e", 0.3489, 0.6852, 0.7029]], "relaxed_in": "r²SCAN+U (U = 3 eV on Cu)", "before_relaxation": {"source": "a calculated one, made by putting other elements into a structure from the Materials Project or the Crystallography Open Database and relaxing it with the learned potential PET-OMat", "space_group": "P2_1/c", "cell": {"a": 5.858, "b": 5.083, "c": 6.259, "beta": 111.77}, "sites": [["Ag", "2a", 0, 0, 0], ["Cu", "2d", 0.5, 0, 0.5], ["F", "4e", 0.2084, 0.194, 0.4261], ["F", "4e", 0.342, 0.6883, 0.7259]]}}, "notes_on_the_results": {"notes": ["DFT reaches this structure both by itself and after a learned potential has taken the relaxation's first steps. No distortion of lower symmetry was looked for, except any that an order of spins or orbitals brings, so the crystal may be unstable against one.", "Another structure of this formula, one built by analogy with a form of AgAuF₄, in space group I4/mcm, lies 75 meV per atom above the crystal.", "Occupations of the d shells' natural orbitals, out of 1 for each spin, with U = 3 eV on Cu: Cu, majority 1.00 × 2, 0.99 × 2, 0.98 and minority 1.00 × 2, 0.99, 0.98, 0.23.", "The electrons with a U may settle in several states, and this is the lowest that a search found in this cell.", "The crystal has moments on Ag, which has no U, and in our tests on such compounds the gap in r²SCAN+U was typically a third of HSE06's."]}, "run_times": {"relaxation_and_ground_state": ["The learned potential PET-MAD, first guess at the structure, which DFT may not use (12 atoms): 16 s on 4 vCPUs (AMD EPYC).", "r²SCAN+U single point, 15 runs: from 10 s (12 atoms, 120 k-points, light settings) to 25 s (24 atoms, 18 k-points, spin-polarised, light settings) on 4 vCPUs (AMD EPYC), summing to 4.7 min.", "r²SCAN+U single point, 31 runs (spin-polarised): from 10 s (12 atoms, 120 k-points, light settings) to 37 s (24 atoms, 120 k-points) on 16 vCPUs (AMD EPYC), summing to 9.1 min.", "r²SCAN+U search for the lowest filling of the orbitals, 3 runs (spin-polarised, light settings): from 25 s (24 atoms, 12 k-points) to 95 s (12 atoms, 20 k-points) on 4 vCPUs (AMD EPYC), summing to 3.1 min.", "r²SCAN+U relaxation, 8 runs (spin-polarised): from 9 s (12 atoms, 60 k-points, 2 steps) to 39 s (12 atoms, 120 k-points, 8 steps) on 16 vCPUs (AMD EPYC), summing to 2.7 min.", "r²SCAN+U single point with band energies, 3 runs (24 atoms, 120 k-points, spin-polarised): from 31 s (bands at 9 k-points) to 66 s (bands at 81 k-points) on 16 vCPUs (AMD EPYC), summing to 2.4 min.", "Together these used 4.3 vCPU-hours."]}}